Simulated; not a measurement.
{"material": "amorphous Ta₅₆Si₂₉Hf₁₅ oxide", "family": "optical oxide films and glasses", "design": {"base": "Ta", "second": "Si", "second_percent": 29, "third": "Hf", "third_percent": 15, "fourth": null, "fourth_percent": 0}, "nominal_atomic_percent": {"Hf": 4.57, "O": 69.51, "Si": 8.84, "Ta": 17.07}, "method": "One cell of this glass, which learned potentials quenched from the melt and DFT then relaxed. One cell's values scatter about the glass's. Springs kept the hot anions from pairing. So fast a quench leaves more disorder than a real glass has, and the composition may really crystallise or unmix. VASP then calculated the cells in r²SCAN+rVV10 at one k-point, without spin. A cell counts as relaxed if no force is over 0.15 eV/Å. A learned potential proposes how the ions follow a strain or a field, and directions in which it slides are pinned. That can leave one cell's modulus a fifth too high. The moduli are Voigt's averages, an upper bound. Neighbours are counted within 1.32 times the cation's usual distance to its three nearest anions, and their means are over the cations. The mean bond length averages each kind of bond's median. The formation energy is from the elements' crystals and molecules, whose runs had their own cutoff and k-meshes, with no correction. The electrons' responses are plain r²SCAN's. The spectrum is of independent electrons on a finer mesh, with the empty bands raised by HSE06's shift. Tauc's line is fitted where α is 30,000 to 200,000 per cm, and no gap is given where it ends well below the cells' lowest transitions. The index is at 633 nm, from ε∞ in a finite field, with that spectrum's dispersion.", "check_against_measurements": {"summary": "Against measurements on dense films and bulk glasses of oxides and oxynitrides, this method's mean error, and its root-mean-square error in a change, were: density 1% low and 5% (45 cases); Young's modulus 18% low and 21% (29 cases); index 1% high and 3% (34 cases); dielectric constant κ 3% low and 37% (76 cases); Tauc gap 13% low and 23% (31 cases, and 1 with no value). Over amorphous materials of all sorts, they were 1% high and 2% for 50 bond lengths, and 1% high and 13% for 53 coordination numbers. No formation energy or thermal conductivity was compared.", "properties": {"density": {"bar": "met", "least_change_taken_as_resolved": "12%"}, "Young's modulus": {"bar": "missed, with an error in a change of 21% (23% among films), against a bar of 11% and 64% for predicting no change", "least_change_taken_as_resolved": "26%"}, "refractive index": {"bar": "missed, with an error in a change of 4.1% among films, against a bar of 3.5% and 19% for predicting no change", "least_change_taken_as_resolved": "7%"}, "dielectric constant κ": {"bar": "missed, with an error in a change of 37% (45% among films), against a bar of 15% and 90% for predicting no change", "least_change_taken_as_resolved": "57%"}, "Tauc gap": {"bar": "missed, with an error in a change of 23%, against a bar of 9% and 39% for predicting no change", "least_change_taken_as_resolved": "26%"}, "mean bond length": {"bar": "missed, with an error in a change of 2.7% among films, against a bar of 2% and 22% for predicting no change", "least_change_taken_as_resolved": "4%"}, "mean coordination number": {"bar": "missed, with an error in a change of 13% (15% among films), against a bar of 10% and 69% for predicting no change", "least_change_taken_as_resolved": "17%"}}}, "atoms_in_the_cell": {"Hf": 5, "O": 68, "Si": 9, "Ta": 16}, "density_g_per_cm3": 5.926, "youngs_modulus_gpa": 83.216, "mean_coordination": 5.033, "mean_bond_length_angstrom": 1.881, "formation_energy_ev_per_atom": -3.107, "static_dielectric_constant": 10.21, "refractive_index": 1.856, "tauc_gap_ev": 5.053, "bulk_modulus_gpa": 50.434, "shear_modulus_gpa": 33.966, "electronic_dielectric_constant": 3.338, "hse06_gap_between_levels_at_gamma_ev": 5.163, "failures": [], "structure_from_the_learned_potential": {"cubic_cell_side_angstrom": 11.371, "positions_angstrom": {"Hf": [[4.015, 0.431, 4.163], [10.208, 5.347, 8.602], [8.528, 1.771, 7.973], [0.564, 2.117, 0.494], [7.135, 0.166, 10.628]], "O": [[10.761, 5.543, 10.474], [9.685, 3.43, 8.047], [2.274, 5.724, 6.297], [1.977, 1.573, 7.844], [11.331, 8.984, 9.648], [6.208, 5.945, 0.709], [7.967, 2.617, 3.317], [4.697, 1.835, 2.66], [0.333, 2.657, 9.895], [9.81, 5.311, 1.548], [10.871, 0.217, 4.748], [6.814, 2.883, 8.077], [1.365, 10.411, 8.24], [4.384, 5.468, 4.559], [3.044, 10.878, 5.95], [4.961, 3.566, 0.435], [3.143, 10.989, 9.843], [0.376, 0.157, 11.083], [2.608, 1.816, 0.311], [5.972, 4.189, 2.721], [7.47, 11.323, 8.605], [4.978, 8.272, 0.475], [8.323, 5.967, 8.443], [1.16, 3.75, 1.48], [9.828, 2.663, 1.002], [8.688, 5.308, 3.896], [9.958, 9.811, 2.488], [8.107, 6.855, 5.983], [10.464, 5.601, 5.708], [3.799, 9.872, 3.799], [10.631, 3.217, 3.645], [10.309, 9.453, 6.436], [10.953, 7.044, 7.868], [8.49, 10.359, 4.611], [1.631, 8.443, 6.62], [7.345, 8.111, 1.739], [5.89, 6.174, 7.209], [6.349, 0.596, 4.129], [8.446, 10.073, 11.291], [4.008, 7.823, 6.007], [2.387, 9.13, 11.327], [0.535, 4.425, 7.689], [4.646, 1.168, 7.755], [2.255, 1.238, 3.966], [4.338, 11.061, 1.161], [7.108, 8.285, 8.005], [2.701, 7.397, 3.779], [0.261, 1.164, 2.244], [6.426, 10.437, 6.217], [6.439, 3.622, 5.489], [5.16, 7.139, 2.8], [4.187, 4.212, 7.323], [0.871, 9.38, 4.316], [5.397, 1.182, 10.652], [7.522, 1.145, 0.992], [1.182, 5.035, 3.816], [10.09, 7.666, 0.489], [4.652, 2.028, 5.272], [5.816, 9.995, 10.083], [10.466, 1.042, 7.844], [8.417, 1.838, 10.168], [0.807, 6.305, 1.366], [7.634, 3.781, 0.744], [9.834, 7.764, 4.257], [0.722, 2.858, 5.716], [4.382, 9.787, 7.945], [3.166, 5.417, 2.17], [8.0, 1.174, 6.127]], "Si": [[5.92, 7.372, 1.412], [3.843, 6.367, 3.29], [10.762, 6.167, 0.579], [9.252, 6.421, 4.941], [8.379, 2.35, 0.353], [1.555, 5.113, 2.202], [6.149, 4.392, 1.122], [7.393, 11.342, 5.239], [7.378, 6.759, 7.429]], "Ta": [[4.169, 9.864, 11.18], [5.341, 2.825, 6.975], [4.191, 6.004, 6.324], [6.167, 2.683, 3.906], [6.216, 9.914, 8.013], [9.25, 3.911, 2.715], [2.625, 8.912, 4.94], [8.965, 8.931, 1.227], [4.367, 1.763, 0.719], [0.281, 2.46, 8.07], [0.426, 1.601, 4.013], [0.157, 8.78, 7.663], [0.791, 4.761, 5.688], [10.308, 9.676, 4.478], [1.252, 10.213, 10.213], [3.124, 0.031, 7.777]]}}, "structure_relaxed_by_dft": {"cubic_cell_side_angstrom": 11.284, "positions_angstrom": {"Hf": [[4.035, 0.346, 3.915], [10.12, 5.255, 8.572], [8.434, 1.738, 7.817], [0.483, 2.109, 0.451], [7.132, 0.126, 10.502]], "O": [[10.695, 5.442, 10.436], [9.58, 3.396, 7.859], [2.24, 5.693, 6.269], [1.981, 1.554, 7.767], [0.127, 8.769, 9.664], [6.071, 6.06, 0.636], [7.921, 2.551, 3.252], [4.575, 2.111, 2.676], [0.25, 2.617, 9.769], [9.79, 5.319, 1.618], [10.822, 0.208, 4.756], [6.729, 2.85, 8.051], [1.313, 10.336, 8.214], [4.326, 5.302, 4.524], [2.977, 10.761, 5.831], [5.021, 3.551, 0.278], [3.113, 10.92, 9.766], [0.332, 0.142, 11.002], [2.549, 1.892, 0.28], [6.056, 4.228, 2.601], [7.398, 11.244, 8.477], [5.116, 8.595, 0.747], [8.251, 5.929, 8.469], [1.105, 3.72, 1.452], [9.708, 2.675, 0.961], [8.547, 5.246, 3.895], [9.995, 9.794, 2.496], [8.017, 6.771, 5.982], [10.393, 5.595, 5.625], [3.886, 9.667, 3.792], [10.558, 3.216, 3.666], [10.252, 9.341, 6.436], [10.852, 6.938, 7.84], [8.424, 10.296, 4.576], [1.678, 8.32, 6.629], [7.417, 8.019, 1.874], [5.826, 6.032, 7.249], [6.284, 0.545, 3.88], [8.397, 10.061, 11.275], [4.035, 7.681, 5.928], [2.517, 9.247, 0.155], [0.53, 4.381, 7.629], [4.668, 1.017, 7.711], [2.268, 1.215, 3.857], [4.09, 11.19, 1.568], [7.006, 8.228, 7.921], [2.674, 7.274, 3.729], [0.181, 1.149, 2.205], [6.277, 10.354, 6.087], [6.325, 3.65, 5.438], [5.173, 7.056, 2.859], [4.077, 4.036, 7.224], [0.878, 9.253, 4.313], [5.162, 0.739, 10.81], [7.282, 1.338, 0.859], [1.239, 4.953, 3.778], [10.065, 7.633, 0.486], [4.692, 1.855, 5.192], [5.796, 9.886, 9.953], [10.347, 0.988, 7.693], [8.394, 1.822, 10.009], [0.878, 6.283, 1.341], [7.619, 3.937, 0.523], [9.685, 7.716, 4.184], [0.718, 2.793, 5.695], [4.246, 9.614, 7.854], [3.212, 5.315, 2.11], [7.744, 1.236, 5.976]], "Si": [[5.932, 7.436, 1.505], [3.843, 6.258, 3.273], [10.725, 6.133, 0.596], [9.135, 6.377, 4.902], [8.274, 2.451, 0.233], [1.589, 5.06, 2.165], [6.139, 4.482, 0.998], [7.242, 11.243, 5.099], [7.295, 6.682, 7.43]], "Ta": [[4.227, 10.108, 11.273], [5.3, 2.703, 6.893], [4.166, 5.86, 6.296], [6.125, 2.705, 3.841], [6.077, 9.837, 7.913], [9.177, 3.89, 2.714], [2.653, 8.786, 4.917], [8.976, 8.891, 1.281], [4.275, 1.862, 0.791], [0.267, 2.405, 7.927], [0.449, 1.579, 3.967], [0.203, 8.66, 7.659], [0.778, 4.717, 5.636], [10.247, 9.596, 4.49], [1.306, 10.119, 10.212], [3.064, 11.25, 7.662]]}}, "run_times": ["melt and quench on the learned potential PET-MAD-S 1.6 (with VASP's single points, to correct its pressure), 6 runs (98 to 102 atoms): 4,485 to 6,664 s each on 4 vCPUs (AMD EPYC, Intel Xeon).", "r²SCAN+rVV10 relaxation in VASP, 6 runs (98 to 102 atoms): 371 to 1,448 s each on 16 vCPUs (AMD EPYC, Intel Xeon).", "r²SCAN response to a field in VASP, 4 runs (98 to 102 atoms): 1,112 to 2,909 s each on 16 vCPUs (AMD EPYC, Intel Xeon).", "r²SCAN+rVV10 force constants in VASP, 4 runs (98 to 102 atoms): 463 to 722 s each on 16 vCPUs (AMD EPYC, Intel Xeon).", "r²SCAN+rVV10 elastic constants in VASP, 6 runs (98 to 102 atoms): 665 to 1,704 s each on 16 vCPUs (AMD EPYC, Intel Xeon).", "HSE06 levels in VASP, 4 runs (98 to 102 atoms): 172 to 331 s each on 16 vCPUs (AMD EPYC, Intel Xeon).", "r²SCAN optical spectrum in VASP, 4 runs (98 to 102 atoms): 542 to 812 s each on 16 vCPUs (AMD EPYC, Intel Xeon)."]}